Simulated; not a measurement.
{"formula": "MnRhSnO6", "space_group": "P4_2nm", "property": "magnetocrystalline anisotropy and orbital moments", "method": {"name": "r²SCAN with spin–orbit coupling, by second variation with a local stand-in for r²SCAN's exchange–correlation kernel in the spins' response", "program": "dft", "known_error": "Our tests hardly cover such a crystal, and so don't give its error."}, "notes": ["Orbital moments are means over a site's atoms, within atomic spheres, in second variation, and positive where parallel to the atom's spin.", "With 4d and 5d ions we have set three insulators against measurements, whose sizes are uncertain by a factor of two or three. For SrRu₂O₆ and NaOsO₃ r²SCAN gave the measured easy axis, but a smaller size, by up to about five times, or fifteen with canting left out. For (NH₄)₂ReF₆, with rubidium standing in for its ammonium, it gave about twice the size that a powder's susceptibility suggests, and the other sign.", "The finest k-mesh has 576 points, with 112 empty bands and a smearing of 0.05 eV.", "The anisotropy is for 0 K, and includes the dipolar energy. We haven't tested the orbital moments against measurements.", "An element's sites are numbered as they come in the structure.", "The remaining notes are on the crystal's structure and ground state.", "The magnetic orders were compared without spin–orbit coupling, which is strong on Rh, and can change which is lowest.", "r²SCAN+U can choose the wrong magnetic order, or give one to a crystal that really has none."], "caution": "Some of these results are doubtful; see the notes after them.", "values": {"anisotropy_constant_MJ_per_m3": 0.013, "anisotropy_energy_meV_per_magnetic_atom": 0.0038, "easy_axis": "c", "direction_is_clear_of_the_known_error": false, "spin_magnetisation_T": 0.24, "orbital_moments_μB": {"spins along c": {"Mn": -0.017, "Rh": 0.057, "O2": 0.005}, "spins along a": {"Mn": -0.016, "Rh": 0.048, "O2": 0.003}}}, "structure": {"cell": {"a": 4.55, "c": 9.236}, "sites": [["Mn", "2a", 0, 0, 0], ["Rh", "2a", 0, 0, 0.3339], ["Sn", "2a", 0, 0, 0.6655], ["O", "4c", 0.1846, 0.1846, 0.1598], ["O", "4c", 0.1963, 0.1963, 0.8403], ["O", "4c", 0.2034, 0.2034, 0.4967]], "relaxed_in": "r²SCAN+U (U = 1.7 eV on Mn)", "starting_structure": "a calculated one from the Alexandria database"}, "ground_state": {"method": "r²SCAN+U", "program": "dft", "energy_above_hull_meV_per_atom": 80, "magnetic_order": "ferrimagnetic"}, "notes_on_the_results": {"notes": ["In the calculated order, spins are opposed in all of the Mn–Rh pairs at 3.08 Å and in all at 3.56 Å. The real crystal's pattern can be another.", "These values may be far off, even in sign, since it is an insulator whose Rh has 3 of one spin's d orbitals, and 2 of the other's, over 80% full.", "Spin–orbit coupling is added to the collinear state by second variation. In r²SCAN the spin moments within atomic spheres are Mn 2.51, Rh −0.49, O2 −0.10 μB. This calculation leaves out the U, so its moments and gap differ from the ground state's. The magnetic atoms are taken to be those of Mn and Rh. Without spin–orbit coupling, and on a rough k-mesh, the gap is about 0.2 eV.", "The easy axis comes out as c. Spins at right angles to it, along a, cost 0.0038 meV per magnetic atom more, so K = 0.013 MJ/m³, to within about 0.055 from the k-points and their smearing. K is too near its error, so which direction is easier isn't settled.", "In meV per magnetic atom, the energy along a less that along c is made of +0.0101 from spin–orbit coupling in second variation and −0.0064 from the dipolar fields of every atom's moment, an anion's too (without a sample's shape). Half the change in each element's spin–orbit energy is Mn −0.0248, Rh +0.0031, Sn +0.0011, O −0.0049. That splits what two elements cause together equally between them, and would add up to the first part if second order were exact. Here the shares add up to −0.0256, which is far from it, so they are at best a rough guide to which element causes the anisotropy.", "The anisotropy field 2|K|/M would be 0.130 T and the hardness 0.52, but no field, magnetic hardness or energy product is given as a value, since K's sign isn't settled.", "The DFT code's own check of how the spins respond is poor here, so second variation may be far off a self-consistent result.", "The remaining notes are on the crystal's structure and ground state.", "The crystal has moments on Rh, which has no U, and in our tests on such compounds so narrow a gap in r²SCAN+U was typically a seventh of HSE06's."]}, "run_times": {"this_property": ["r²SCAN single point with force-theorem magnetic anisotropy (18 atoms, 72 k-points, spin-polarised): 1.9 min on 4 vCPUs (AMD EPYC).", "r²SCAN single point with force-theorem magnetic anisotropy (18 atoms, 72 k-points, 576-point k-mesh for the non-self-consistent bands, spin-polarised): 94 s on 16 vCPUs (AMD EPYC).", "pymatgen, Ewald sums of magnetic dipoles: 1 s on 4 vCPUs (AMD EPYC).", "Together these used 33 vCPU-minutes."]}}